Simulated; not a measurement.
{"formula": "Y2SiCl2", "space_group": "R-3m", "property": "refractive index and optical absorption", "method": {"name": "r²SCAN+rVV10 by independent particles, moved to HSE06's gap, without excitons, local fields, phonons or spin–orbit coupling", "program": "dft", "known_error": "In our tests on 54 crystals with direct gaps over 1.2 eV, it missed the refractive index measured below the gap by 3% on average, while Abbe numbers were about a quarter too high, and absorption near the edge was often only half the measured."}, "notes": ["Local fields would lower the index and the absorption most for light polarised perpendicular to its layers. In our tests on four layered semiconductors, that index less the one within the layers was 0.2 to 0.6 too high, so a large birefringence may be half the real one, and a small one many times too small or of the wrong sign.", "Coordinates of k are in the reciprocal axes of the conventional cell."], "caution": "The crystal's structure or ground state is in some doubt; see the notes after the results.", "values": {"refractive_index_at_long_wavelengths": 3.58, "electronic_permittivity": 13.2, "refractive_index_at_589_nm": 1.91, "refractive_index_at_589_nm_by_polarisation": {"across c": 1.3, "along c": 3.13}, "birefringence_at_long_wavelengths": 1.402, "birefringence_at_589_nm": 1.83, "abbe_number": null, "onset_of_direct_absorption_at_1_per_μm_eV": 0.86, "onset_above_band_gap_eV": 0.53, "onset_of_direct_absorption_at_10_per_μm_eV": 0.89, "direct_absorption_at_589_nm_per_μm": 37, "efficiency_of_an_ideal_solar_cell_0.5_μm_thick_by_direct_absorption_percent": 4.7}, "structure": {"cell": {"a": 4.041, "c": 27.724}, "sites": [["Y", "6c", 0, 0, 0.3917], ["Si", "3a", 0, 0, 0], ["Cl", "6c", 0, 0, 0.2185]], "relaxed_in": "r²SCAN+rVV10", "starting_structure": "a calculated one, made by putting other elements into a structure from the Materials Project or the Crystallography Open Database and relaxing it with the learned potential PET-OMat"}, "ground_state": {"method": "r²SCAN+rVV10", "program": "dft", "energy_above_hull_meV_per_atom": 0, "magnetic_order": "none"}, "notes_on_the_results": {"notes": ["Every transition is moved up by 0.27 eV, which makes the least direct gap 0.86 eV, as in HSE06. The band gap in HSE06 is 0.33 eV, and without phonons nothing is absorbed between the two.", "The transition across r²SCAN+rVV10's least direct gap, at the zone-boundary point k = (0, 0.5, 1), is allowed: its Kane energy 2|p|²/m is 1.67 eV, as a mean over polarisations (2.5 across c and 0.00 along c).", "Some polarisation reaches 1 per μm at 0.86 eV, and at 1.67 eV all of them do, a spread of 0.81 eV. By axis, it is first reached at 0.86 eV across c and 1.67 eV along c.", "Up to 8 eV, the mean ε₂, smoothed by 0.1 eV, has 5 peaks, of which the lowest in energy and the most prominent are 19 at 1.0 eV, 5.3 at 3.3 eV, 6.3 at 5.2 eV and 5.7 at 8.0 eV.", "Light of 589 nm lies above the direct gap, so the index there is the real part of a complex one, which we haven't tested and which can change fast with the wavelength. The mean index doesn't rise from 656 nm to 486, where it is 2.78 and 1.84, so it has no Abbe number.", "The mean indices, the absorption, its onsets and the efficiency are from n and k averaged over the three principal polarisations, whose permittivities are the eigenvalues of the complex tensor. The electronic permittivity is the mean of those eigenvalues in the static limit, and so needn't be the mean index squared. At 589 nm the three polarisations have indices of 1.30, 1.30 and 3.13, and coefficients 4πk/λ of 49, 49 and 11 per μm. Where the polarisations differ much, a real film or powder can be far from their mean, depending on its grains' size and orientation. Strong transitions at lower photon energies push at least one polarisation's ε₁ near or below zero there. Local fields and those transitions' lifetimes would move and weaken that resonance, so the values at this wavelength are only rough.", "Sunlight (AM1.5G) offers 68.3 mA/cm² above the band gap of 0.33 eV, of which a film 500 nm thick on a mirror, with no reflection at its front, absorbs 52.1 by direct transitions. With only the radiative loss of a perfect absorber with that gap, a film's efficiency would be 4.7%.", "The onsets share the error of HSE06's gap. In our tests on 27 semiconductors to which it gave under 1 eV, HSE06 missed the measured gap by 0.2 eV on average.", "The remaining notes are on the crystal's structure and ground state.", "In r²SCAN+rVV10, a gap as narrow as this crystal's is often half the real one, or less."]}, "run_times": {"this_property": ["HSE06 single point with band energies, 2 runs (5 atoms, 121 k-points): 14 s (bands at 6 k-points) and 16 s (bands at 3 k-points) on 16 vCPUs (Intel Xeon).", "r²SCAN+rVV10 single point with independent-particle optics (5 atoms, 338 k-points, 169-point k-mesh for the optics, 55 bands, k·p interpolation between the k-points): 31 s on 4 vCPUs (Intel Xeon).", "r²SCAN+rVV10 single point with independent-particle optics (5 atoms, 338 k-points, 1 k-point for the optics, 19 empty bands): 14 s on 4 vCPUs (Intel Xeon).", "Together these used 11 vCPU-minutes."]}}